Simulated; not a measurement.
{"formula": "PbTe", "space_group": "P6_3/mmc", "property": "large polarons", "method": {"name": "r²SCAN+rVV10, by Fröhlich's model and Feynman's solution of it, from the band masses, the Born charges and the vibrations at Γ, with the response to a field in r²SCAN", "program": "dft", "known_error": "In our tests on six simple semiconductors and halides, the electrons' coupling lay within 20% of the value that follows from measurements in five (listed by Devreese, arXiv:cond-mat/0004497) and was half of it in CuCl (whose measured phonon we took from memory), and holes, edges of d or f bands and compounds of Pb, Bi or Po weren't tested."}, "notes": ["Spin–orbit coupling is left out. Where an edge is made of the levels of Pb or Te, other than s levels, it can change that carrier's mass severalfold, and the other values change with the mass.", "Masses are in electron masses, at the polar phonons' energy from each band edge, and α is the Fröhlich coupling. The model leaves out short-range forces, which can trap a carrier whatever its α.", "The remaining notes are on the crystal's structure and ground state.", "Without spin–orbit coupling, the gap in r²SCAN+rVV10 of a compound of Pb, Bi or Po can be far wider than the real one, as it is in PbTe and Bi₂Te₃.", "With spin–orbit coupling a gap in r²SCAN+rVV10 is usually too narrow, so it needn't be nearer the real one than the gap without."], "caution": "Some of these results are doubtful; see the notes after them.", "structure": {"cell": {"a": 4.503, "c": 7.903}, "sites": [["Pb", "2a", 0, 0, 0], ["Te", "2c", "1/3", "2/3", 0.25]], "relaxed_in": "r²SCAN+rVV10", "starting_structure": "a calculated one from the Materials Project"}, "values": {"electron_frohlich_coupling": null, "electron_polaron_binding_meV": null, "electron_polaron_mass_m_e": null, "hole_frohlich_coupling": null, "hole_polaron_binding_meV": null, "hole_polaron_mass_m_e": null, "mean_longitudinal_polar_phonon_meV": null}, "ground_state": {"method": "r²SCAN+rVV10", "program": "dft", "energy_above_hull_meV_per_atom": 44, "magnetic_order": "none"}, "notes_on_the_results": {"notes": ["A polar vibration is so soft that the coupling depends on small errors in the forces. The lowest polar one lies at 2 cm⁻¹, and its kinetic energy is 62% Te and 38% Pb. Adding (2.5 meV)² to the square of each vibration's energy changes the coupling by more than our limit of 8%.", "ε∞ is 18.02 and ε₀ is too large to be sure of, and 1/ε∞ − 1/ε₀, as a mean over directions, is 0.0543. The longitudinal polar modes that screen most lie between 3 and 15 meV. One mean stands for them only roughly. Of all this, only ε∞ counts as a value.", "Electrons, at H: the conductivity mass is 0.24, and α uses ⟨√m⟩² = 0.26, over 2 bands. Summed over the polar modes, α is 1.09, and with a mean phonon of 10 meV the length √(ħ/2mω) is 38.7 Å. The polaron is bound by 11.0 meV, and its mass is 0.30. By direction and band, the masses run from about 0.094 to 0.60 or more, so one mass stands for them only roughly. None of these numbers for the electrons counts as a value, since they rest on that soft vibration, and since in r²SCAN+rVV10 another valley at M, or a flat stretch of the band, lies within 0.05 eV of their edge, and the model leaves that out.", "Holes, at K: the conductivity mass is 0.24, and α uses ⟨√m⟩² = 0.26. Summed over the polar modes, α is 1.11, and with a mean phonon of 10 meV the length √(ħ/2mω) is 38.7 Å. The polaron is bound by 11.0 meV, and its mass is 0.29. Another valley at Γ, 0.05 eV further from the gap, is left out. None of these numbers for the holes counts as a value, since they rest on that soft vibration.", "The lowest vibration at Γ, at 2 cm⁻¹, is too near zero to tell whether the crystal would distort.", "With so narrow a calculated gap, ε∞ and a light band's mass can be far off, and the polarons' values with them.", "The remaining notes are on the crystal's structure and ground state.", "The crystal lies 44 meV per atom above another structure of this formula, a measured one (COD 9011358) in space group Fm-3m."]}, "run_times": {"this_property": ["r²SCAN+rVV10 finite-difference Γ-point phonons with their ground state, 2 runs (4 atoms): 21 s (320 k-points) and 49 s (1,352 k-points) on 16 vCPUs (Intel Xeon).", "r²SCAN DFPT permittivity and Born charges with their ground state (4 atoms, 320 k-points, further k-points of its own for the field's response): 45 s on 4 vCPUs (AMD EPYC).", "r²SCAN+rVV10 single point with band energies, 6 runs (4 atoms, 196 k-points): from 6 s (bands at 1 k-point) to 11 s (bands at 57 k-points) on 4 vCPUs (Intel Xeon), summing to 49 s.", "Together these used 25 vCPU-minutes."]}}